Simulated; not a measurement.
{"formula": "Sr3Ca2Al9", "space_group": "R-3m", "property": "phonon-limited electrical resistivity", "method": {"name": "Harmonic phonons and their coupling to the electrons by linear response in r²SCAN, without spin–orbit coupling, and then the Boltzmann equation, whose result our own script scales to the converged plasma energy", "program": "dft", "known_error": "In our tests it gave 0.35 to 1.6 times the measured resistivities of 37 compounds, and typically 0.85 times."}, "notes": ["Sr and Ca are ordered here on sites with like surroundings, over which a real sample may mix them at random. The resistivity is the ordered model's. Scattering by disorder is left out, and can far outweigh the phonons', so the disordered alloy's may be many times higher.", "The mesh of phonons stands for a supercell 12 Å wide. The electrons' smearing of 0.4 eV, with which the phonons were calculated, can hide a weak charge-density wave. For the sums over the Fermi surface, the phonons and their coupling were interpolated onto a much denser mesh.", "The resistivity that is given without an axis is the inverse of the conductivity's mean over directions, the mean free path is a mean too, and the plasma energy a root mean square.", "In our tests on 20 superconductors, λ in r²SCAN was typically 1.5 times the value inferred from experiment."], "caution": "Some of these results are doubtful; see the notes after them.", "values": {"resistivity_300K_microohm_cm": 36, "resistivity_by_axis_300K_microohm_cm": {"a": 26, "c": 170}, "resistivity_rise_300K_percent_per_K": 0.38, "resistivity_77K_microohm_cm": 4.2, "resistivity_of_8nm_wire_along_best_of_three_axes_300K_microohm_cm": 41, "current_weighted_mean_free_path_300K_nm": 7.2, "drude_lifetime_300K_fs": 13, "electronic_thermal_conductivity_by_wiedemann_franz_300K_W_per_m_K": 21, "plasma_energy_eV": 3.2, "plasma_energy_by_axis_eV": {"a": 3.9, "c": 1.4}, "root_mean_square_fermi_speed_1e6_m_per_s": 0.52, "states_of_both_spins_at_fermi_level_per_eV_per_atom": 0.36, "electron_phonon_coupling_lambda": 0.31, "transport_electron_phonon_coupling": 0.33, "phonon_energy_below_which_half_of_the_transport_coupling_lies_meV": 23, "phonon_energy_below_which_half_of_the_resistivity_at_77K_lies_meV": 19}, "structure": {"cell": {"a": 5.783, "c": 34.896}, "sites": [["Sr", "3a", 0, 0, 0], ["Sr", "6c", 0, 0, 0.1835], ["Ca", "6c", 0, 0, 0.2823], ["Al", "3b", 0, 0, 0.5], ["Al", "6c", 0, 0, 0.373], ["Al", "18h", 0.1633, 0.8367, 0.0989]], "relaxed_in": "r²SCAN", "starting_structure": "a calculated one, made by putting other elements into a structure from the Materials Project or the Crystallography Open Database and relaxing it with the learned potential PET-OMat"}, "ground_state": {"method": "r²SCAN", "program": "dft", "energy_above_hull_meV_per_atom": 15, "magnetic_order": "none"}, "notes_on_the_results": {"notes": ["In μΩ cm, the resistivity is 1207 times the transport coupling, λ_tr, over the square of the plasma energy in eV, times 0.93 for how fully 300 K excites the phonons, and times 1.02 for the rest: the current favours the states that scatter least, and the bands change within kT of the Fermi level. The rise with temperature and the value at 77 K are by Ziman's formula, which at 77 K lay 10 to 80% above the full Boltzmann equation in our tests.", "The wire is a square one along a, the best of three directions at right angles, whose walls scatter every electron diffusely. Wires in other directions may differ: in our two tests on cubic metals, they gave up to 7% more in NiAl, and about twice as much in ReO₃.", "The mean free path isn't scaled to the converged plasma energy, and its convergence with the mesh for the Fermi surface wasn't checked. With an eighth of the points on the mesh for the Fermi surface, the resistivity comes out 1% lower, and the wire's differs by 1%. The full mesh's density of states is within 3% of the converged one. The phonons' own mesh wasn't refined. At q = (0, 0, 1.5) and q = (0.5, 0, 0.5) in the reciprocal axes of the cell that is given, where a distortion would double the primitive cell, the phonons are merely interpolated, so an instability there could be missed."]}, "run_times": {"this_property": ["r²SCAN single point (14 atoms, 32 k-points): 12 s on 4 vCPUs (Intel Xeon).", "r²SCAN single point (14 atoms, 338 k-points): 9 s on 16 vCPUs (Intel Xeon).", "r²SCAN relaxation (14 atoms, 196 k-points, 3 steps): 9 s on 16 vCPUs (Intel Xeon).", "r²SCAN DFPT electron–phonon coupling with its ground state, Boltzmann resistivity and Eliashberg equations (14 atoms, 108 k-points, 4-point q-mesh, 2,048-point fine k- and q-mesh): 56 min on 60 vCPUs (Intel Xeon).", "Together these used 56 vCPU-hours."]}}